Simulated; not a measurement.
{"formula": "UOBr", "space_group": "R-3m", "property": "orbital make-up of the electronic states", "method": {"name": "r²SCAN+rVV10, with Löwdin's projections of the states", "program": "our DFT code", "known_error": "In our tests on 61 crystals, our DFT code and VASP agreed within 0.05 eV on a centre and 1 point on a share nine times in ten, but another choice of orbitals often changes a share by 10 to 60% of itself, and typically moves a centre by 0.1 eV, or by 0.3 for an early metal's d and 0.7 for a metal's p."}, "notes": ["Our DFT code projects the states on free atoms' orbitals, made orthogonal by Löwdin's method, and our own script averages over energy, so counts and shares are approximate.", "A shell's centre is the mean energy of the middle 80% of its filled states, over all its element's atoms, and its marks are the means around their 10% and 90% points. Its count includes its share of the bonds, so a formally empty shell has one too.", "What a shell has below the lowest energy that is counted, as in the 2s bands of N, O and F, is left out, so its count can be short.", "Energies are from the Fermi level, and states are counted down to −12 eV. A shell may have gaps between its marks, so its centre is a mean and needn't be a level. Weight in a distant band can pull a mark far out, and the centre too.", "In reality the 5f states of U are much changed by spin–orbit coupling and by correlation, which are left out, so their figures are only a rough guide.", "Densities of states are of both spins, and are converged to about 5%, except beside narrow peaks and in dips. Those at the Fermi level are averaged over about 0.1 eV, so beside a steep edge they take in its tail.", "The rest of the states lies in shells that aren't named, such as most elements' outer s, or in no orbital, as between the atoms. Most metals' empty p shells aren't projected on, so their neighbours' counts and shares take in part of that weight.", "The d shell of U is wide enough to take in part of the neighbours' states, so its weight in the filled states and at the Fermi level can be too high.", "These states are calculated without spin–orbit coupling, which would split Br 4p.", "The remaining notes are on the crystal's structure and ground state.", "A partly filled 5f shell has several states in r²SCAN, and a calculation can end in one that is up to 0.1 eV per atom above the lowest, with another gap and another ranking of the magnetic orders.", "The ground state's moments on uranium are the spins alone, without the orbital moments that spin–orbit coupling brings. The real moments on uranium, and their order, may be quite different, or they may vanish.", "r²SCAN+rVV10 can give a metal moments that are too large, or that the real one lacks, and can choose the wrong order."], "caution": "The crystal's structure or ground state is in some doubt; see the notes after the results.", "structure": {"cell": {"a": 3.891, "c": 30.765}, "sites": [["U", "6c", 0, 0, 0.2155], ["O", "6c", 0, 0, 0.1361], ["Br", "6c", 0, 0, 0.3846]], "relaxed_in": "r²SCAN+rVV10", "starting_structure": "a calculated one, made by putting other elements into a structure from the Materials Project or the Crystallography Open Database and relaxing it with the learned potential PET-OMat"}, "values": {"filled_shells": {"U 6d": {"electrons_per_atom": 1.5, "centre_eV": -5.13, "lower_mark_eV": -6.8, "upper_mark_eV": -0.6}, "U 5f": {"electrons_per_atom": 3.0, "centre_eV": -0.61, "lower_mark_eV": -4.2, "upper_mark_eV": -0.2}, "O 2p": {"electrons_per_atom": 4.6, "centre_eV": -5.91, "lower_mark_eV": -6.8, "upper_mark_eV": -4.6}, "Br 4p": {"electrons_per_atom": 5.2, "centre_eV": -4.2, "lower_mark_eV": -5.3, "upper_mark_eV": -3.5}}, "states_at_the_fermi_level_per_eV_per_atom": 0.048, "mean_states_per_eV_per_atom_in_ranges_from_the_fermi_level": {"−1.5 to 0 eV": 0.67, "−0.3 to 0 eV": 1.44, "0 to 0.3 eV": 0.044, "0 to 1.5 eV": 0.46}, "shares_at_the_fermi_level_percent": {"U 5f": 88, "U 6d": 8, "O 2p": 2, "Br 4p": 2, "the rest": 1}, "states_at_the_fermi_level_per_eV_per_atom_of_its_element": {"U 6d": 0.011, "U 5f": 0.13, "O 2p": 0.002, "Br 4p": 0.002}}, "ground_state": {"method": "r²SCAN+rVV10", "program": "our DFT code", "energy_above_hull_meV_per_atom": 25, "magnetic_order": "antiferromagnetic"}, "notes_on_the_results": {"notes": ["Within 1.5 eV of the Fermi level the density of states, per eV and atom and averaged over about 0.1 eV, is highest (2.42) at −0.25 eV. It stays above half of that from −0.58 to −0.12 eV. Unaveraged, it is under 0.002, as in a gap or a very light band, from about −3.18 to −0.72 eV.", "The remaining notes are on the crystal's structure and ground state.", "The crystal lies 25 meV per atom above another structure of this formula, one built by analogy with a form of PuOBr, in space group P4/nmm.", "r²SCAN puts the filled 5f levels of uranium too high and the empty ones too low, which can close a gap. Such salts are usually insulators, so the real crystal may well have a gap.", "Spin–orbit coupling takes the ground state's density of states at the Fermi level from 0.05 to 0.22 per eV per atom."]}, "run_times": {"this_property": ["Our DFT code, r²SCAN+rVV10 single point with density of states (6 atoms, 9×9×9 k-mesh, 20×20×20 k-mesh for the density of states, spin-polarised): 2.0 min on 16 vCPUs (Intel Xeon)."]}}